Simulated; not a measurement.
{"formula": "Sc4V2In3N3", "space_group": "C2/c", "property": "plasma frequency and Fermi velocity", "method": {"name": "r²SCAN", "program": "The DFT code and BoltzTraP2 26.3.1", "known_error": "In our tests on 28 metals, its plasma frequencies missed the measured ones by 13% in the median and were mostly too high, most of all in the magnets Fe and FeSn, at 1.7 and 2.6 times the measured."}, "notes": ["BoltzTraP2 interpolated the bands from 3472 irreducible k-points. The sums over the Fermi surface are at 300 K, without spin–orbit coupling. The plasma frequency is Drude's, unscreened. All electrons are taken to have one mean free path λ, which isn't calculated. Correlations that make electrons heavier are left out.", "These are the figures of the magnetic order that is given, and can change much with that order."], "caution": "The crystal's structure or ground state is in some doubt; see the notes after the results.", "structure": {"cell": {"a": 9.569, "b": 5.535, "c": 14.665, "beta": 102.52}, "sites": [["Sc", "8f", 0.1112, 0.0841, 0.0827], ["Sc", "8f", 0.2229, 0.0824, 0.4173], ["V", "8f", 0.0572, 0.4187, 0.9271], ["In", "4e", 0, 0.8952, 0.25], ["In", "8f", 0.1562, 0.4265, 0.25], ["N", "4c", 0.25, 0.25, 0], ["N", "8f", 0.083, 0.2506, 0.5]], "relaxed_in": "r²SCAN", "starting_structure": "a calculated one from the Open Quantum Materials Database"}, "values": {"plasma_frequency_eV": 2.72, "rms_fermi_velocity_1e5_m_per_s": 3.62, "resistivity_times_mean_free_path_1e-16_ohm_m2": 30.9, "lowest_plasma_frequency_eV": 0.4, "highest_plasma_frequency_eV": 3.35, "resistivity_times_mean_free_path_along_best_axis_1e-16_ohm_m2": 20.8, "resistivity_times_mean_free_path_along_worst_axis_1e-16_ohm_m2": 877}, "ground_state": {"method": "r²SCAN", "program": "dft", "energy_above_hull_meV_per_atom": 72, "magnetic_order": "antiferromagnetic"}, "notes_on_the_results": {"notes": ["The plasma frequency is 3.35 eV along a, 3.29 along b and 0.40 normal to the ab plane, with a root mean square of 2.72. On their own k-mesh, these sums have 0.34 states per eV and atom at the Fermi level.", "The resistivity times λ is 20.8 × 10⁻¹⁶ Ω m² along a, 20.9 along b and 877 normal to the ab plane, with a harmonic mean of 30.9.", "The remaining notes are on the crystal's structure and ground state.", "Only some starts reach its moments, and DFT often gives such a metal moments that the real one lacks, so this one's may not be real."]}, "run_times": {"this_property": ["r²SCAN single point with band energies, 15 runs (24 atoms, 243 k-points, spin-polarised): from 80 s (bands at 61 k-points) to 8.7 min (bands at 579 k-points) on 16 vCPUs, summing to 78 min.", "BoltzTraP2, band interpolation and Boltzmann transport, 4 runs (24 atoms): from 4 s (14 bands, 61 irreducible k-points) to 9 s (16 bands, 1,175 irreducible k-points) on 4 vCPUs (Intel Xeon), summing to 22 s.", "BoltzTraP2, band interpolation and Boltzmann transport (24 atoms, 14 bands, 3,472 irreducible k-points): 33 s on 32 vCPUs (Intel Xeon).", "Together these used 21 vCPU-hours."]}}